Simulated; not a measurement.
{"material": "AlN with Zn on 8.33% of the cation sites and Hf on 8.33% of the cation sites, as a (0001) film at -2% biaxial strain", "series": ["AlN with 4 X on cation sites and 4 Hf on cation sites, in a cell of 48 formula units, as a film at -2% strain: the element X changes", "AlN with 4 Zn on cation sites and 4 X on cation sites, in a cell of 48 formula units, as a film at -2% strain: the element X changes", "AlN with 4 Zn on cation sites and 4 Hf on cation sites, in a cell of 48 formula units, as a film: the strain changes", "AlN with n Zn on cation sites and n Hf on cation sites, in a cell of 48 formula units, as a film at -2% strain: the number n changes"], "method": "Plane-wave PAW DFT in our DFT code, with static nuclei, in a neutral periodic cell of 48 formula units, Al40Zn4Hf4N48. Structures were searched with the learned potential PET-MAD, which also proposed the steps, and relaxed on r²SCAN+rVV10's forces at the k-point (¼, ¼, ¼). Values in r²SCAN, PBEsol and LDA are each relaxed again in that functional, on its own lattice, and HSE06's are single points on the r²SCAN+rVV10 structures. Energies, gaps and charges are taken on four k-points that include Γ, after a search for lower electronic states, which also tries spin in the main method, and in the others if the gap is narrow. A gap is between the last filled and the first empty level there, a defect's included. The smooth cutoff is centred at 570 eV, or 510 eV in HSE06. The film is a bulk cell with no surfaces, whose plane is held at this strain from the same composition's stress-free wurtzite phase (positive is tensile). Its height is free. The cations are in one fixed quasi-random arrangement. Coordinations are Hoppe's effective ones, with their weighted bond lengths. The layered structure is the wurtzite's own cell, relaxed with each column's mean buckling held at zero, so it needn't be a minimum. Two cells' levels are lined up by the mean electrostatic potential at their N atoms. There is no vibrational, surface or interface energy.", "known_errors": ["The checks against measurements give mean differences, for r²SCAN+rVV10 unless another method is named. Our marks were set beforehand. A value's is in brackets, and changes between compositions or stresses have to be within 50% of their size, with 80% going the right way.", "The lattice constant a, against AlScN and GaScN films: 0.8% off on 13 values (mark 1%); the changes are 31% off; 9 of 9 go the right way. This met our marks.", "The ratio c/a, against AlScN, AlBN, GaScN and ZnMgO films: 0.9% off on 20 values (mark 1.5%); the changes are 33% off; 12 of 12 go the right way. This met our marks.", "The HSE06 gap, against AlScN, AlBN, AlYN and ZnMgO films: 12% off on 13 values (mark 10%); the changes are 39% off; 7 of 8 go the right way. This missed our marks.", "The dopant's share past which rock salt is lower than wurtzite, against where it first appears in films: 33% off on 4 values (mark 25%). This missed our marks. It's 49% against 35 to 40% in AlScN, 37% against 58% in ZnMgO, and 19% against 30% in AlCrN.", "Other dopants weren't checked, nor the effects of vacancies or strain.", "VASP's r²SCAN+rVV10 differs by 1% on 7 energies (of 339 meV per formula unit on average).", "In undoped crystals, on 33 energies (of 350 meV per formula unit on average), the differences from the RPA are 3% for r²SCAN+rVV10, 5% for r²SCAN, 9% for PBEsol, 6% for LDA and 4% for HSE06.", "A doped cell's stress-free phases are searched twice, the second time harder. So a lower form may remain.", "Another quasi-random arrangement of the dopants changed 36 energies between phases by 5% on average, and 27 meV per formula unit at most."], "energy_over_the_wurtzite_phase_meV_per_formula_unit": {"layered hexagonal (held flat)": {"r²SCAN+rVV10": 508.0, "r²SCAN": 508.3, "PBEsol": 470.2, "LDA": 485.0, "HSE06": 505.4, "methods_agree_on_the_sign": "yes"}}, "lowest_of_these": {"r²SCAN+rVV10": "wurtzite", "r²SCAN": "wurtzite", "PBEsol": "wurtzite", "LDA": "wurtzite", "HSE06": "wurtzite"}, "changes": {"from": "AlN with Zn on 8.33% of the cation sites and Hf on 8.33% of the cation sites, as a (0001) film at 0% biaxial strain", "the layered hexagonal (held flat) phase's energy over the wurtzite phase's, in meV per formula unit": {"r²SCAN+rVV10": 150.2, "r²SCAN": 145.9, "PBEsol": 147.6, "LDA": 154.9, "HSE06": 147.6, "methods_agree_on_the_sign": "yes"}, "the wurtzite phase's gap, in eV": {"r²SCAN+rVV10": 0.03, "r²SCAN": 0.02, "PBEsol": 0.02, "LDA": 0.03, "HSE06": 0.02, "methods_agree_on_the_sign": "too close to tell"}, "the wurtzite phase's last filled and first empty levels, in eV": {"HSE06": [-0.16, -0.14]}}, "phases": {"wurtzite": {"search": "PET-MAD relaxed 17 starts, of which 17 kept this phase, and r²SCAN+rVV10 refined 1.", "r²SCAN+rVV10": {"a_A": 3.098, "c_A": 5.077, "c_over_a": 1.638, "mean_u": 0.3785, "least_and_most_buckling_of_a_column_A": [0.41, 0.68], "volume_per_cation_site_A3": 21.1, "by_element": {"Al": {"coordination": 4.0, "bond_A": 1.876, "bader_charge_e": 2.5}, "Zn": {"coordination": 4.0, "bond_A": 2.013, "bader_charge_e": 1.09}, "Hf": {"coordination": 4.0, "bond_A": 2.02, "bader_charge_e": 2.31}, "N": {"coordination": 3.9, "bond_A": 1.893, "bader_charge_e": -2.37}}, "mean_stress_in_the_plane_GPa": -9.1}, "r²SCAN": {"a_A": 3.102, "c_A": 5.084}, "PBEsol": {"a_A": 3.106, "c_A": 5.086}, "LDA": {"a_A": 3.081, "c_A": 5.045}, "gap_eV": {"r²SCAN+rVV10": 2.94, "r²SCAN": 2.96, "PBEsol": 2.53, "LDA": 2.52, "HSE06": 3.76}}, "layered hexagonal (held flat)": {"r²SCAN+rVV10": {"a_A": 3.098, "c_A": 4.663, "c_over_a": 1.505, "mean_u": 0.5, "least_and_most_buckling_of_a_column_A": [0.0, 0.0], "volume_per_cation_site_A3": 19.38, "by_element": {"Al": {"coordination": 3.2, "bond_A": 1.787, "bader_charge_e": 2.52}, "Zn": {"coordination": 3.1, "bond_A": 1.883, "bader_charge_e": 1.1}, "Hf": {"coordination": 3.9, "bond_A": 1.977, "bader_charge_e": 2.32}, "N": {"coordination": 3.2, "bond_A": 1.805, "bader_charge_e": -2.39}}, "mean_stress_in_the_plane_GPa": -42.5}, "r²SCAN": {"a_A": 3.102, "c_A": 4.691}, "PBEsol": {"a_A": 3.106, "c_A": 4.648}, "LDA": {"a_A": 3.081, "c_A": 4.595}, "gap_eV": {"r²SCAN+rVV10": 2.56, "r²SCAN": 2.61, "PBEsol": 2.09, "LDA": 2.03, "HSE06": 3.29}, "last_filled_and_first_empty_levels'_shifts_from_the_wurtzite_phase_eV": {"HSE06": [1.11, 0.64]}}}, "r²SCAN+rVV10_structure_of_the_wurtzite_phase": {"cell_A": [[9.295, 0.0, 0.0], [0.0, 10.733, 0.0], [0.0, 0.0, 10.153]], "fractional_positions": {"Al": "0.9987 0.0001 0.9972; 0.1658 0.2468 0.9981; 0.0019 0.1615 0.2503; 0.1656 0.4080 0.2493; 0.0000 0.9990 0.5009; 0.1647 0.2439 0.5016; 0.0002 0.1652 0.7494; 0.1640 0.4127 0.7539; 0.0040 0.5022 0.9943; 0.1604 0.7553 0.9942; 0.0014 0.6725 0.2537; 0.1639 0.9254 0.2504; 0.9980 0.5009 0.5087; 0.1624 0.7584 0.5039; 0.0007 0.6679 0.7496; 0.1657 0.9192 0.7499; 0.3334 0.0005 0.9957; 0.5014 0.2468 0.9982; 0.3321 0.1666 0.2488; 0.5003 0.4033 0.2471; 0.5029 0.2422 0.5005; 0.3343 0.1652 0.7496; 0.3323 0.4929 0.9979; 0.5001 0.7556 0.9889; 0.4994 0.9297 0.2532; 0.5008 0.7590 0.5098; 0.4993 0.9202 0.7500; 0.8322 0.2450 0.9924; 0.6663 0.1596 0.2514; 0.6684 0.9985 0.5001; 0.8337 0.2450 0.5062; 0.6650 0.1650 0.7490; 0.8339 0.4155 0.7536; 0.6633 0.4990 0.9894; 0.8367 0.7534 0.9920; 0.8370 0.9228 0.2518; 0.6712 0.4977 0.5129; 0.8367 0.7525 0.5081; 0.6676 0.6686 0.7504; 0.8342 0.9183 0.7498", "Zn": "0.3322 0.0025 0.5031; 0.5017 0.4100 0.7551; 0.3311 0.6712 0.7588; 0.6672 0.9999 0.0002", "Hf": "0.3278 0.6699 0.2299; 0.3352 0.4969 0.5019; 0.8371 0.4128 0.2472; 0.6679 0.6746 0.2514", "N": "0.9993 0.0021 0.1856; 0.1625 0.2471 0.1863; 0.9978 0.1654 0.4376; 0.1523 0.4116 0.4353; 0.9992 0.0020 0.6868; 0.1653 0.2488 0.6885; 0.0004 0.1662 0.9365; 0.1651 0.4135 0.9408; 0.0132 0.5083 0.1848; 0.1505 0.7625 0.1832; 0.9990 0.6644 0.4400; 0.1559 0.9151 0.4322; 0.0001 0.4993 0.6936; 0.1564 0.7563 0.6869; 0.0004 0.6657 0.9366; 0.1651 0.9189 0.9384; 0.3312 0.0022 0.1869; 0.5031 0.2421 0.1877; 0.3324 0.1806 0.4315; 0.5179 0.4108 0.4339; 0.3311 0.0001 0.6994; 0.4998 0.2383 0.6824; 0.3326 0.1682 0.9395; 0.4984 0.4146 0.9531; 0.3333 0.4832 0.1939; 0.5021 0.7682 0.1785; 0.3336 0.6785 0.4363; 0.5096 0.9138 0.4351; 0.3229 0.4965 0.6946; 0.5079 0.7546 0.6913; 0.3299 0.6641 0.9725; 0.4909 0.9151 0.9334; 0.6698 0.9980 0.1997; 0.8341 0.2377 0.1831; 0.6712 0.1654 0.4382; 0.8350 0.4150 0.4482; 0.6692 0.9996 0.6869; 0.8343 0.2503 0.6911; 0.6661 0.1756 0.9322; 0.8358 0.4171 0.9458; 0.6569 0.4978 0.1816; 0.8447 0.7567 0.1834; 0.6675 0.6651 0.4515; 0.8352 0.9141 0.4395; 0.6767 0.5041 0.6938; 0.8347 0.7505 0.6917; 0.6676 0.6675 0.9420; 0.8434 0.9132 0.9330"}}, "run_times": ["one phase's search with PET-MAD, and its r²SCAN+rVV10 relaxations in our DFT code (96 atoms): 215 s on 4 vCPUs (AMD EPYC).", "one phase's search with PET-MAD, and its r²SCAN+rVV10 relaxations in our DFT code (96 atoms): 157 s on 8 vCPUs (AMD EPYC).", "one phase's r²SCAN+rVV10 relaxations in our DFT code as a clamped film, with starts and steps from PET-MAD (96 atoms): 280 s on 8 vCPUs (Intel Xeon).", "one route's r²SCAN+rVV10 relaxations and elastic bands in our DFT code, with starts and steps from PET-MAD (96 atoms): 578 s on 8 vCPUs (AMD EPYC 9755).", "r²SCAN+rVV10 single points in our DFT code, with a search for lower electronic states and Bader charges (96 atoms): 441 s on 8 vCPUs (AMD EPYC 9755).", "the phases, bands and saddle relaxed again in r²SCAN, in our DFT code, with steps from PET-MAD (96 atoms): 387 s on 8 vCPUs (AMD EPYC 9755).", "r²SCAN single points in our DFT code, with a search for lower electronic states (96 atoms): 170 s on 8 vCPUs (AMD EPYC 9755).", "the phases, bands and saddle relaxed again in PBEsol, in our DFT code, with steps from PET-MAD (96 atoms): 497 s on 8 vCPUs (AMD EPYC 9755).", "PBEsol single points in our DFT code, with a search for lower electronic states (96 atoms): 44 s on 8 vCPUs (AMD EPYC 9755).", "the phases, bands and saddle relaxed again in LDA, in our DFT code, with steps from PET-MAD (96 atoms): 509 s on 8 vCPUs (AMD EPYC 9755).", "LDA single points in our DFT code, with a search for lower electronic states (96 atoms): 40 s on 8 vCPUs (AMD EPYC 9755).", "HSE06 single points in our DFT code, with a search for lower electronic states (96 atoms): 25 s on one H100."]}